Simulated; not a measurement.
{"formula": "YbRhSn", "space_group": "P-62m", "property": "electric field gradients and quadrupole couplings", "method": {"name": "r²SCAN", "program": "dft", "known_error": "In our tests on 74 crystals, 83 quadrupole couplings of various elements lay typically 10% from the measured ones, and within 25% four times in five, though small ones can be far off."}, "notes": ["The gradients are for atoms at rest. Vzz is the tensor's principal value of largest size. A site's number counts its element's sites in the structure's order.", "Spin–orbit coupling is left out, which can move the gradients at and beside Yb and Sn. In our tests it moved some heavy elements' by next to nothing, and Bi's in Bi₂Se₃ by over half.", "The remaining notes are on the crystal's structure and ground state.", "A real form can lie above another if it is made at high pressure or temperature. DFT can also misrank two forms, as r²SCAN puts rutile above anatase, and hcp Co above bcc.", "r²SCAN binds trivalent Yb too weakly, by about 0.6 eV for each Yb atom beyond its usual error, and divalent YbCl₂ by 0.4, in our tests against measurement. It also puts Yb's filled 4f levels too high, which narrows the gap of a compound of divalent Yb or closes it."], "caution": "Some of these results are doubtful; see the notes after them.", "values": {"sites": {"Yb": {"Vzz_1e21_V_per_m2": null}, "Rh1": {"Vzz_1e21_V_per_m2": 4.69, "asymmetry": 0.0, "Vzz_axis": "along c"}, "Rh2": {"Vzz_1e21_V_per_m2": 10.2, "asymmetry": 0.0, "Vzz_axis": "along c"}, "Sn": {"Vzz_1e21_V_per_m2": 1.45, "asymmetry": 0.42}}}, "structure": {"cell": {"a": 7.352, "c": 3.995}, "sites": [["Yb", "3f", 0.4077, 0, 0], ["Rh", "1a", 0, 0, 0], ["Rh", "2d", "1/3", "2/3", 0.5], ["Sn", "3g", 0.7407, 0, 0.5]], "relaxed_in": "r²SCAN", "starting_structure": "a measured one from the Crystallography Open Database"}, "ground_state": {"method": "r²SCAN", "program": "dft", "energy_above_hull_meV_per_atom": 15, "magnetic_order": "none"}, "notes_on_the_results": {"notes": ["In 10²¹ V/m², Vzz comes out as −2.94 (asymmetry 0.48) at Yb. That isn't given as a value, since the f shell may be partly filled, and this calculation can't be relied on for which of its orbitals are filled.", "By Löwdin's projections, Rh1's d orbitals hold 8.48 electrons, and dxy + dx²−y² − (dxz + dyz)/2 − dz² is +0.13, with z along the axis of Vzz; Rh2's d orbitals hold 8.52 electrons, and dxy + dx²−y² − (dxz + dyz)/2 − dz² is −0.10, with z along the axis of Vzz. These counts move charge from anions to cations, so they compare only between sites with like neighbours, and to about 0.03 electron. A positive imbalance makes Vzz more positive, but uneven p orbitals, which aren't counted, often outweigh it.", "At Sn, a coarser mesh of k-points may change the gradient by up to a quarter, or by 0.04 × 10²¹ V/m² where it is small.", "The remaining notes are on the crystal's structure and ground state.", "Its cell's c ends 9% longer than in the measured structure from which it began, which is beyond the usual error.", "The crystal lies 15 meV per atom above another structure of this formula, one built by analogy in space group Pnma.", "Spin–orbit coupling takes the ground state's density of states at the Fermi level from 0.97 to 2.16 per eV per atom. So large a change may come from a sharp peak, and is then unreliable."]}, "run_times": {"this_property": ["r²SCAN single point with electric field gradients (9 atoms, 2,541 k-points): 44 s on 16 vCPUs (AMD EPYC).", "r²SCAN single point with electric field gradients (9 atoms, 1,296 k-points): 71 s on 4 vCPUs (AMD EPYC).", "r²SCAN single point (9 atoms, 768 k-points): 71 s on 4 vCPUs (AMD EPYC).", "Together these used 21 vCPU-minutes."]}}